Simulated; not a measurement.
{"material": "amorphous SiO₂/largely crystalline HfO₂ with an oxide layer of 75% Ta and 25% In", "family": "dipole layers between amorphous silica and largely crystalline hafnia", "design": {"dopant": "In", "codopant": "Ta", "share": 75}, "added_cations_1e14_per_cm2": {"In": 1.81, "Ta": 5.44}, "method": "Learned potentials made this structure. NEP89 quenched the two films, and PET-MAD relaxed them, and then, with every mass set to 25 u, melted the middle of the stack at 5000 K, held it at 3200 K for 4.5 ps, cooled it to 1400 K in 9 ps and then to 100 K, and relaxed it. r²SCAN at 500 eV (PAW, Γ point, dipole correction) then relaxed it for up to 12 steps, towards 0.12 eV/Å. Atoms tagged 0 stayed where the potentials put them, and those tagged 2 moved as one body. The undoped stacks' and crystalline oxides' values were calculated beforehand in the DFT code, with the same PAW files. A threshold shift is the vacuum step of a blank, which is the same stack with a layer of HfO₂, less this stack's.", "check_against_measurements": "This method missed its check: for six elements, differences between mean shifts were 0.32 V off, where 0.25 was allowed and predicting no change gives 0.44. That supports a large change's direction, and not its size. The other quantities are unchecked. No measured shift was compared for In.", "limits": "There is no silicon channel, gate metal or fixed charge, and the layer was put at the interface by hand. The potentials have no explicit long-range electrostatics. PET-MAD's energies favour large dipoles more than r²SCAN's do, so it probably exaggerates differences between layers. The slab's free faces can set its gap. The melt's height is fixed by an assumed volume for each oxide, which the added thickness mostly repeats.", "note": "This is one small glass. Its step scatters from glass to glass by 0.6 to 1.2 V, depending on the layer, so only the mean of many is a prediction. A state's shares are as the DFT code divides it among the atoms, and another division would give other shares.", "zero_of_the_shifts": "The blank only adds HfO₂ to HfO₂, which should shift nothing, yet its vacuum step lies 0.26 ± 0.05 V from that of the stack with no layer, for an unknown cause. So the zero of these shifts is unsure by about that much, and those from the blank were mostly more negative than the measured ones. This layer's mean shift is negative from the blank and positive from the stack with no layer, so the calculation doesn't show which way it moves a threshold.", "threshold_shift_of_all_cells_V": {"mean": -0.148, "standard_error": 0.063, "cells": 125, "mean_from_the_stack_with_no_layer": 0.108}, "r2SCAN": {"vacuum_step_hafnia_less_silica_eV": -0.25, "slab_gap_eV": 2.83, "highest_filled_state_shares": {"O": 0.96, "Si": 0.0, "Hf": 0.04, "Ta": 0.0, "In": 0.0}, "lowest_empty_state_shares": {"O": 0.48, "Si": 0.0, "Hf": 0.11, "Ta": 0.02, "In": 0.39}, "threshold_shift_V": -0.748, "largest_force_left_eV_per_angstrom": 1.362, "dopants": {"In": {"effective_coordination_number": 4.38, "oxygen_bond_angstrom": 2.143, "share_of_its_oxygens_on_Si": 0.22, "share_of_its_oxygens_on_Hf": 0.78}, "Ta": {"effective_coordination_number": 4.45, "oxygen_bond_angstrom": 1.891, "share_of_its_oxygens_on_Si": 0.2, "share_of_its_oxygens_on_Hf": 0.64}}, "Si_O_Si_bridges": 44, "oxygens_on_one_Si": 8, "O_O_bonds": 0}, "structure_from_the_learned_potentials": {"cell_angstrom": [10.5, 10.5, 30.0], "elements": "O O Si Si Si Si O Si O O O Si O O O O O O O O Si Si Si Si O O O O O O O Si O O O O O O Si O Si O O O Si Si Si Si O O Si Si Si O O O Si O O O O O O Si Si Si O O O O O O Hf O O O Hf O Hf O O Hf Hf O Hf O O O O Hf O Hf Hf O O O O O O O O O O O O O O O O Hf O O Hf Hf O Hf O O O O Hf Hf Hf O Hf Hf Hf Hf O O O O O O Hf O O O O Hf Hf O O Hf O Ta O O O O O O O Ta O O In O Ta In O Ta Ta O O O O O O Ta", "tags": "01000011111001110101001001000010001001101101101111101111101100010011000011211122222122212221112211222121211111121222211212121221121122211211212111111111111111111111111111", "positions_angstrom": [[1.488, 1.186, 7.128], [3.499, 1.308, 10.226], [5.208, 3.607, 6.472], [2.001, 6.512, 8.692], [0.108, 1.765, 7.822], [2.524, 10.424, 6.902], [0.253, 3.59, 11.529], [7.924, 1.428, 12.564], [2.416, 4.933, 11.509], [2.859, 9.721, 11.659], [6.924, 2.666, 13.044], [10.142, 4.735, 8.122], [2.964, 9.984, 8.42], [9.307, 7.382, 13.184], [4.97, 9.669, 10.311], [8.658, 0.93, 13.906], [0.076, 7.246, 5.328], [9.054, 10.007, 16.554], [6.92, 10.474, 6.34], [5.379, 9.306, 12.941], [5.449, 0.636, 6.674], [6.545, 5.991, 6.613], [3.877, 5.58, 11.511], [3.738, 6.014, 6.336], [5.057, 3.62, 8.088], [6.819, 4.282, 10.172], [7.717, 6.801, 5.857], [5.443, 2.107, 5.995], [2.614, 6.814, 5.504], [1.752, 9.341, 5.97], [2.267, 7.428, 10.036], [5.653, 4.68, 9.151], [9.348, 0.839, 7.313], [1.266, 7.563, 7.696], [9.666, 8.628, 10.689], [9.539, 5.99, 7.301], [3.376, 6.123, 7.922], [7.128, 8.598, 11.001], [0.881, 4.967, 12.029], [9.103, 8.836, 6.443], [6.042, 9.651, 11.534], [0.239, 1.785, 9.438], [10.342, 3.314, 7.342], [9.082, 1.687, 11.469], [7.989, 6.269, 13.278], [9.23, 7.217, 6.257], [2.829, 0.854, 11.653], [8.127, 5.291, 10.286], [4.511, 5.402, 10.052], [9.182, 4.441, 9.397], [0.083, 2.081, 11.027], [4.172, 0.146, 9.299], [2.552, 8.146, 11.488], [0.86, 5.24, 13.602], [0.062, 6.138, 11.212], [1.191, 8.066, 12.4], [10.248, 7.607, 11.821], [7.96, 9.428, 8.537], [1.276, 1.256, 11.773], [6.827, 0.546, 11.76], [6.523, 4.466, 6.046], [3.907, 4.44, 5.909], [3.986, 0.092, 6.154], [8.234, 8.422, 9.854], [1.427, 7.761, 6.08], [8.323, 10.082, 7.111], [4.811, 4.617, 12.428], [3.766, 7.151, 12.036], [5.176, 6.732, 6.146], [1.083, 5.178, 8.732], [6.45, 5.825, 8.264], [5.37, 0.556, 8.293], [7.376, 5.125, 20.344], [8.262, 6.966, 17.163], [7.463, 4.142, 22.85], [10.311, 1.02, 18.547], [7.45, 10.138, 20.248], [4.047, 6.787, 17.659], [7.464, 7.923, 24.229], [0.469, 6.676, 22.647], [3.964, 4.148, 22.859], [5.714, 5.258, 23.133], [3.962, 7.926, 24.234], [2.373, 4.953, 21.091], [5.714, 0.014, 23.141], [0.464, 4.147, 22.859], [9.214, 1.377, 24.621], [5.62, 10.149, 21.068], [2.213, 1.382, 24.629], [3.964, 2.678, 24.253], [5.714, 1.379, 24.619], [0.468, 1.102, 20.437], [6.077, 7.561, 17.878], [1.814, 2.636, 20.523], [2.214, 9.074, 24.666], [2.214, 3.826, 24.672], [3.703, 0.968, 16.41], [3.409, 8.92, 14.727], [9.21, 3.822, 24.671], [0.467, 9.401, 22.849], [3.956, 1.429, 22.666], [2.738, 8.063, 19.894], [2.212, 6.632, 24.612], [2.058, 5.757, 16.414], [7.462, 1.424, 22.664], [0.386, 7.818, 16.546], [5.063, 9.107, 18.65], [3.972, 3.912, 18.886], [0.549, 3.598, 18.348], [2.095, 7.286, 18.009], [10.465, 8.584, 19.122], [3.952, 6.677, 22.648], [8.025, 4.856, 16.592], [0.466, 7.924, 24.234], [5.716, 9.07, 24.661], [2.214, 0.02, 23.146], [7.464, 9.397, 22.842], [9.325, 5.36, 21.017], [6.587, 6.649, 19.574], [3.962, 9.401, 22.849], [8.803, 2.342, 18.601], [0.464, 2.677, 24.253], [3.736, 3.415, 20.746], [9.215, 6.627, 24.601], [9.692, 1.146, 15.571], [9.214, 5.258, 23.133], [2.213, 5.264, 23.138], [3.903, 9.82, 20.036], [9.284, 10.432, 21.04], [5.717, 3.824, 24.672], [7.344, 1.269, 19.288], [6.598, 7.028, 13.394], [5.712, 6.63, 24.599], [0.466, 1.429, 22.666], [7.464, 2.675, 24.249], [4.232, 6.307, 14.683], [4.039, 1.336, 19.444], [9.212, 9.067, 24.659], [5.904, 2.681, 17.34], [4.188, 5.224, 16.315], [9.215, 0.014, 23.142], [2.383, 9.267, 17.554], [7.462, 6.67, 22.645], [0.56, 4.359, 20.28], [6.137, 5.561, 16.782], [2.582, 10.079, 15.92], [0.605, 2.648, 15.492], [2.054, 10.4, 20.979], [8.057, 4.32, 18.634], [8.291, 5.418, 14.599], [8.653, 2.705, 16.562], [7.727, 8.901, 18.729], [8.155, 5.416, 11.909], [1.113, 3.976, 16.651], [10.068, 5.118, 16.397], [9.672, 2.777, 20.418], [0.17, 6.529, 14.977], [3.031, 3.473, 16.647], [5.085, 2.988, 13.259], [0.905, 7.736, 20.794], [0.946, 6.137, 19.257], [4.255, 2.304, 17.776], [5.124, 7.931, 14.315], [8.23, 6.809, 9.655], [5.649, 4.378, 21.053], [4.9, 3.571, 14.911], [5.945, 8.326, 15.88], [3.764, 1.64, 12.778], [0.937, 0.084, 15.259], [9.331, 8.499, 17.623]]}, "structure_after_r2SCAN": {"cell_angstrom": [10.5, 10.5, 30.0], "elements": "O O Si Si Si Si O Si O O O Si O O O O O O O O Si Si Si Si O O O O O O O Si O O O O O O Si O Si O O O Si Si Si Si O O Si Si Si O O O Si O O O O O O Si Si Si O O O O O O Hf O O O Hf O Hf O O Hf Hf O Hf O O O O Hf O Hf Hf O O O O O O O O O O O O O O O O Hf O O Hf Hf O Hf O O O O Hf Hf Hf O Hf Hf Hf Hf O O O O O O Hf O O O O Hf Hf O O Hf O Ta O O O O O O O Ta O O In O Ta In O Ta Ta O O O O O O Ta", "tags": "01000011111001110101001001000010001001101101101111101111101100010011000011211122222122212221112211222121211111121222211212121221121122211211212111111111111111111111111111", "positions_angstrom": [[1.488, 1.186, 7.128], [3.429, 1.26, 10.205], [5.208, 3.607, 6.472], [2.001, 6.512, 8.692], [0.108, 1.765, 7.822], [2.524, 10.424, 6.902], [0.148, 3.43, 11.44], [7.966, 1.305, 12.662], [2.35, 4.739, 11.366], [2.866, 9.57, 11.611], [7.178, 2.67, 13.022], [10.142, 4.735, 8.122], [2.964, 9.984, 8.42], [9.166, 7.293, 13.012], [5.01, 9.73, 10.343], [8.594, 0.61, 13.921], [0.076, 7.246, 5.328], [8.865, 9.109, 15.94], [6.92, 10.474, 6.34], [5.399, 9.04, 12.913], [5.449, 0.636, 6.674], [6.545, 5.991, 6.613], [3.823, 5.338, 11.499], [3.738, 6.014, 6.336], [5.057, 3.62, 8.088], [6.808, 4.22, 10.141], [7.717, 6.801, 5.857], [5.443, 2.107, 5.995], [2.614, 6.814, 5.504], [1.752, 9.341, 5.97], [2.276, 7.371, 10.036], [5.653, 4.68, 9.151], [9.348, 0.839, 7.313], [1.266, 7.563, 7.696], [9.7, 8.523, 10.586], [9.539, 5.99, 7.301], [3.376, 6.123, 7.922], [7.272, 8.958, 11.044], [0.822, 4.795, 11.922], [9.103, 8.836, 6.443], [6.002, 9.661, 11.618], [0.19, 1.677, 9.427], [10.342, 3.314, 7.342], [9.05, 1.416, 11.483], [7.963, 6.097, 13.159], [9.23, 7.217, 6.257], [2.808, 0.71, 11.635], [8.091, 5.25, 10.29], [4.522, 5.393, 10.056], [9.135, 4.474, 9.342], [0.033, 1.895, 11.026], [4.172, 0.146, 9.299], [2.522, 8.0, 11.522], [0.832, 5.002, 13.496], [0.059, 6.029, 11.145], [1.133, 7.952, 12.372], [10.211, 7.492, 11.755], [7.96, 9.428, 8.537], [1.249, 1.103, 11.758], [6.582, 0.625, 12.073], [6.523, 4.466, 6.046], [3.907, 4.44, 5.909], [3.986, 0.092, 6.154], [8.214, 8.463, 9.895], [1.427, 7.761, 6.08], [8.323, 10.082, 7.111], [4.717, 4.25, 12.288], [3.685, 6.921, 12.073], [5.176, 6.732, 6.146], [1.083, 5.178, 8.732], [6.45, 5.825, 8.264], [5.37, 0.556, 8.293], [6.988, 4.594, 20.16], [8.305, 6.357, 17.045], [7.039, 3.215, 22.533], [9.64, 0.36, 17.968], [6.937, 9.325, 19.947], [3.961, 6.221, 17.452], [7.04, 6.996, 23.912], [0.045, 5.749, 22.33], [3.54, 3.221, 22.542], [5.29, 4.332, 22.816], [3.538, 6.999, 23.917], [1.969, 4.067, 20.764], [5.29, -0.912, 22.824], [0.04, 3.22, 22.542], [8.789, 0.45, 24.304], [5.14, 9.378, 20.818], [1.789, 0.455, 24.312], [3.539, 1.751, 23.936], [5.29, 0.452, 24.302], [-0.034, 0.228, 19.992], [5.948, 7.018, 17.637], [1.369, 1.749, 20.211], [1.79, 8.147, 24.348], [1.79, 2.9, 24.355], [3.566, 0.301, 16.241], [3.306, 8.424, 14.543], [8.786, 2.895, 24.354], [0.042, 8.474, 22.532], [3.532, 0.502, 22.349], [2.556, 7.227, 19.76], [1.788, 5.705, 24.295], [2.005, 5.13, 16.301], [7.038, 0.497, 22.347], [0.461, 7.34, 16.429], [5.0, 8.53, 18.521], [3.647, 3.198, 18.65], [0.527, 2.869, 18.052], [1.955, 6.589, 17.871], [10.335, 8.215, 18.936], [3.528, 5.75, 22.331], [7.966, 4.336, 16.437], [0.042, 6.997, 23.916], [5.292, 8.143, 24.344], [1.79, -0.907, 22.829], [7.04, 8.47, 22.525], [8.941, 4.494, 20.73], [6.467, 6.252, 19.408], [3.538, 8.474, 22.532], [8.085, 1.716, 18.341], [0.04, 1.75, 23.936], [3.299, 2.521, 20.458], [8.791, 5.7, 24.284], [9.561, 0.574, 15.672], [8.79, 4.331, 22.816], [1.789, 4.337, 22.82], [3.488, 9.092, 19.699], [8.83, 9.619, 20.697], [5.293, 2.897, 24.354], [6.808, 0.586, 19.282], [6.457, 6.634, 13.142], [5.288, 5.703, 24.282], [0.041, 0.502, 22.349], [7.04, 1.748, 23.932], [4.174, 5.842, 14.487], [3.688, 0.686, 19.173], [8.788, 8.14, 24.342], [5.844, 1.999, 17.307], [4.116, 4.683, 16.056], [8.791, -0.913, 22.825], [2.379, 8.645, 17.596], [7.038, 5.744, 22.328], [0.178, 3.571, 19.944], [6.059, 5.054, 16.563], [2.428, 9.399, 15.884], [0.434, 2.077, 15.248], [1.584, 9.545, 20.643], [7.749, 3.772, 18.427], [8.368, 5.341, 14.515], [8.397, 2.228, 16.341], [7.546, 8.439, 18.266], [8.254, 5.163, 11.878], [1.066, 3.355, 16.397], [10.012, 4.508, 16.242], [9.286, 1.958, 19.973], [-0.063, 6.078, 14.927], [3.02, 2.858, 16.3], [5.27, 2.644, 13.065], [0.59, 7.075, 20.552], [0.603, 5.499, 19.026], [4.109, 1.685, 17.542], [5.008, 7.523, 14.133], [8.019, 6.842, 9.868], [5.26, 3.729, 20.714], [5.075, 3.072, 14.763], [5.864, 7.85, 15.688], [3.816, 1.389, 12.714], [0.84, -0.432, 15.355], [9.215, 7.982, 17.395]]}, "run_times": ["melt and quench of 2 cells with the learned potential PET-MAD, 64 runs (170 atoms): 2,376 to 5,275 s each on 4 vCPUs (AMD EPYC, Intel Xeon).", "r²SCAN relaxation, 128 runs (170 atoms): 103 to 959 s each on 16 vCPUs (AMD EPYC, Intel Xeon).", "HSE06 single point, 4 runs (170 atoms): 453 to 756 s each on 16 vCPUs (AMD EPYC, Intel Xeon)."]}